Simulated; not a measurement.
{"property": "XPS core-level shifts at a defect", "host": "wurtzite GaN", "formula": "GaN", "space_group": "P6_3mc", "defect": "S on a site of N next to a vacancy of Ga", "symbol": "S_N–v_Ga(-2)", "charge": -2, "series": ["Core-level shifts of S in wurtzite GaN", "Core-level shifts of the host's atoms around a guest on a site of N next to a vacancy of Ga in wurtzite GaN"], "method": "Every value is calculated by DFT, and not measured, in the plane-wave PAW program VASP 6.6.1. The cell has 156 sites, on a lattice from r²SCAN in our DFT code, with one mean-value k-point, a cutoff of 410 eV, a finer grid for the density than usual and the PAW files Ga_d_GW, N and S_GW. The start is the lowest state of this charge in an earlier search of many sites, shapes and spins, in r²SCAN and HSE06. Its relaxation is in the meta-GGA r²SCAN, as a closed shell. That state's bonds, charges and core levels are used to choose at most three atoms, within 5.5 Å of the defect. On that structure, r²SCAN, the screened hybrid HSE06 and the GGA PBEsol give each one's binding energy as the difference of two total energies (ΔSCF), without and with a whole core hole. Its electron leaves the cell, the valence electrons relax, and the atoms and the other core electrons are held. The hole has no spin, and there is no spin–orbit coupling. Such an energy holds a constant of the PAW file, so only its shift is given, from a reference in the same supercell. Our own code aligns each cell with the perfect one by its far atoms' core levels, and takes out the potential of a charged defect's images, as Kumagai and Oba's point charges (Phys. Rev. B 89, 195205) in the crystal's calculated static permittivity. Bader charges are from critic2, with the smooth valence density summed in the whole density's basins, so they can differ from all-electron ones. The warm-ups start from neutral atoms' density, which in a charged cell draws a harmless warning from VASP's mixer (BRMIX).", "definitions": "A positive shift is to a higher binding energy. It's that between two peaks of one sample, with one Fermi level, in the limit of few defects. A defect that moves the Fermi level also moves all the peaks together, which isn't counted. A charged defect's own potential is counted, with no screening by free carriers or by a nearby defect of the other sign. The initial-state part is from the Kohn–Sham core level in the ground state, and the screening part is the rest, which is negative where the electrons screen the hole better than at the reference. The final state is the one that an SCF with a closed shell reached, and there are no satellites, widths or intensities. Few atoms lie beside a dilute defect, so a shift doesn't show that its peak could be seen. A small v is a vacancy.", "lab_check": "This method missed its lab check, whose mark was a mean miss of 25%. On 36 shifts of a host's atom with one or two known bonds changed, r²SCAN's mean miss was 0.63 eV, or 56% of the measured shifts' mean size (59% in HSE06 and 52% in PBEsol). Of the 34 that were measured at 0.3 eV or more, it gave 33 the right sign and 1 almost no shift, but it gave the smaller shift of Si–H in silicon the wrong sign. All are lines of O, C, Si, Ge or As, so no metal's line was checked, and none was measured at a lone defect in a bulk crystal. They are of the same bond at a surface, at an interface or in a film, where its strain, screening and charge differ. Our shift was too large in 13 of the 14 where our defect was charged (mostly O–H), and too small in 15 of the 22 where it was neutral. On 6 shifts between two forms of a guest, mostly in heavily doped or implanted samples, r²SCAN's mean miss was 2.55 eV (89%), with every sign right. Most of that miss is from two shifts in SiO₂ between forms of opposite charge, which it made about 2.5 times too large.", "known_error": "In our tests in r²SCAN, a cell about twice as large moved 35 shifts at 16 charged defects by a mean 0.02 eV (1.5% of their mean size) and at most 0.08, and 12 shifts at 6 neutral ones by a mean 0.04 eV (6%) and at most 0.15, at a deep defect in silicon. A cutoff of 600 eV with harder PAW files for the light elements moved 20 shifts by a mean 0.01 eV (0.7%). Like atoms' core levels in the perfect cells differ by up to 0.04 eV, and mostly by under 0.01, so a shift of under 0.1 eV means little. Searching 61 defects again, with three times the random moves, found a lower state at 7 of their 183 stable charges (4%).", "notes": ["In our tests on a few gas molecules, the frozen core of this PAW file for S made S 2p shifts about 6% larger than all-electron ΔSCF's in PySCF."], "lines": [{"line": "S 2p", "atom": "S1", "which": "the defect's own S", "neighbours_in_r²SCAN": "3 Ga at 2.24 to 2.25 Å", "Bader_charge_in_r²SCAN_e": -0.89, "against": "the line of S_N(+1) in the same crystal", "shift_eV": {"r²SCAN": -1.89, "HSE06": -1.91, "PBEsol": -1.81}, "agreement_between_methods": "The three methods agree on the sign. They span 0.10 eV, or 5% of their mean size.", "parts_in_r²SCAN_eV": {"initial_state": -1.84, "screening": -0.05}, "alignment_and_images_included_in_r²SCAN_eV": -1.09, "reference_sites_in_r²SCAN": [{"neighbours": "4 Ga at 2.25 to 2.27 Å", "Bader_charge_e": -1.02}]}, {"line": "Ga 2p", "atom": "Ga7", "which": "the Ga whose bonds the defect changes most, or one of several such, which is on or near a site of its own, 2.3 Å from the nearest part of the defect", "neighbours_in_r²SCAN": "3 N at 1.92 to 1.94 Å and 1 S at 2.25 Å", "Bader_charge_in_r²SCAN_e": 1.52, "against": "the line of Ga in the perfect crystal", "shift_eV": {"r²SCAN": -0.47, "HSE06": -0.47, "PBEsol": -0.49}, "agreement_between_methods": "The three methods agree on the sign. They span 0.02 eV, or 4% of their mean size.", "parts_in_r²SCAN_eV": {"initial_state": -0.35, "screening": -0.12}, "alignment_and_images_included_in_r²SCAN_eV": -0.66, "reference_sites_in_r²SCAN": [{"neighbours": "4 N at 1.95 Å", "Bader_charge_e": 1.61}]}, {"line": "N 1s", "atom": "N2", "which": "the N whose bonds the defect changes most, or one of several such, which is on or near a site of its own, 2.1 Å from the nearest part of the defect", "neighbours_in_r²SCAN": "3 Ga at 1.85 Å", "Bader_charge_in_r²SCAN_e": -1.58, "against": "the line of N in the perfect crystal", "shift_eV": {"r²SCAN": -2.21, "HSE06": -2.29, "PBEsol": -2.13}, "agreement_between_methods": "The three methods agree on the sign. They span 0.16 eV, or 7% of their mean size.", "parts_in_r²SCAN_eV": {"initial_state": -2.24, "screening": 0.03}, "alignment_and_images_included_in_r²SCAN_eV": -0.66, "reference_sites_in_r²SCAN": [{"neighbours": "4 Ga at 1.95 Å", "Bader_charge_e": -1.61}]}], "structure_in_r²SCAN": {"shape": "One S lies 0.40 Å from a 4-fold site of N, with 3 Ga at 2.24 to 2.25 Å. A 4-fold site of Ga is empty, 1.55 Å from the S.", "largest_force_eV_per_Å": 0.04, "triplet_above_the_closed_shell_at_this_structure_and_k_point_eV": 2.38, "nearest_and_most_shifted_atoms": {"columns": "atom, x, y and z (Å from the defect's middle), Bader charge (e), and initial-state shift (eV; Ga 2p, N 1s and S 2p) from its own site in the perfect crystal, or for one of the defect's own atoms from its reference", "rows": ["S1 -0.632 -0.363 -0.258 -0.89 -1.84", "N2 0.631 2.388 -0.449 -1.58 -2.24", "N3 2.393 -0.658 -0.451 -1.58 -2.23", "N4 0.618 0.354 2.445 -1.59 -2.21", "Ga5 -0.936 -2.504 0.317 +1.52 -0.34", "Ga6 -2.641 0.438 0.316 +1.52 -0.33", "Ga7 -0.923 -0.532 -2.483 +1.52 -0.35", "Ga8 2.191 -0.543 2.820 +1.62 -1.09", "Ga9 0.627 2.166 2.822 +1.62 -1.10", "Ga10 -0.945 -0.548 2.855 +1.62 -0.98", "Ga11 2.194 3.085 0.249 +1.61 -1.13", "Ga12 0.644 2.202 -2.294 +1.61 -1.09", "Ga13 3.778 0.345 0.247 +1.61 -1.12", "Ga14 2.232 -0.550 -2.295 +1.61 -1.08", "Ga15 -0.925 3.102 0.251 +1.61 -1.08", "Ga16 2.233 -2.363 0.249 +1.61 -1.07"]}, "references": {"S_N(+1)": "One S lies on a 4-fold site of N, with 4 Ga at 2.25 to 2.27 Å."}, "primitive_cell_Å": ["3.1839 0.0000 0.0000", "-1.5920 2.7574 0.0000", "0.0000 0.0000 5.1846"], "supercell_matrix": [[3, -1, 1], [-2, -3, 2], [1, -2, -2]], "nearest_image_Å": 12.6}, "run_times": ["r²SCAN relaxation in VASP, with core levels and a triplet's single point, 2 runs (155 to 156 atoms): 1,252 to 1,644 s each on 16 vCPUs (AMD EPYC).", "r²SCAN relaxation of the perfect cell in VASP, with core levels (156 atoms): 701 s on 16 vCPUs (AMD EPYC).", "r²SCAN single point in VASP, and its Bader charges in critic2, 3 runs (155 to 156 atoms): 447 to 775 s each on 16 vCPUs (AMD EPYC, Intel Xeon).", "r²SCAN single points without a core hole and with each, in VASP, from a semilocal warm-up, 4 runs (155 to 156 atoms): 970 to 1,109 s each on 16 vCPUs (AMD EPYC).", "HSE06 single point without a core hole, in VASP, from a semilocal warm-up, 3 runs (155 to 156 atoms): 2,802 to 3,015 s each on 16 vCPUs (AMD EPYC, Intel Xeon).", "HSE06 single point with a core hole, in VASP, from a semilocal warm-up, 6 runs (155 to 156 atoms): 1,786 to 3,249 s each on 16 vCPUs (AMD EPYC, Intel Xeon).", "PBEsol single points without a core hole and with each, in VASP, from a semilocal warm-up, 4 runs (155 to 156 atoms): 486 to 1,251 s each on 16 vCPUs (AMD EPYC).", "PBEsol single point without a core hole, in VASP, from a semilocal warm-up (156 atoms): 181 s on 16 vCPUs (Intel Xeon)."]}